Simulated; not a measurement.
{"formula": "C5H5CdCl3N4", "space_group": "P2_1/c", "property": "electric field gradients and quadrupole couplings", "method": {"name": "r²SCAN+rVV10", "program": "dft", "known_error": "In our tests on 74 crystals, 83 quadrupole couplings of various elements lay typically 10% from the measured ones, and within 25% four times in five, though small ones can be far off."}, "notes": ["The gradients are for atoms at rest. Vzz is the tensor's principal value of largest size. A coupling is the size of eQVzz/h, for the isotope's tabulated quadrupole moment Q (Stone, IAEA, INDC(NDS)-0833, 2021). A site's number counts its element's sites in the structure's order.", "Our tests had no ²H, and no ¹⁴N in a molecule. Where water or a CH₃, NH₃ or NH₄ group turns, a measured coupling is an average, and can be far smaller.", "The remaining notes are on the crystal's structure and ground state.", "The gap in r²SCAN+rVV10 is typically 20 to 30% too narrow, by our tests."], "caution": "Some of these results are doubtful; see the notes after them.", "values": {"sites": {"Cd": {"Vzz_1e21_V_per_m2": 3.52, "asymmetry": 0.58}, "C1": {"Vzz_1e21_V_per_m2": 2.87, "asymmetry": 0.33}, "C2": {"Vzz_1e21_V_per_m2": 4.1, "asymmetry": 0.63}, "C3": {"Vzz_1e21_V_per_m2": -3.96, "asymmetry": 0.47}, "C4": {"Vzz_1e21_V_per_m2": -1.44, "asymmetry": 0.15}, "C5": {"Vzz_1e21_V_per_m2": -3.32, "asymmetry": 0.42}, "N1": {"Vzz_1e21_V_per_m2": -8.85, "asymmetry": 0.02, "isotope": "14N", "quadrupole_coupling_size_MHz": 4.38, "highest_NQR_line_MHz": 3.3}, "N2": {"Vzz_1e21_V_per_m2": -4.36, "asymmetry": 0.95, "isotope": "14N", "quadrupole_coupling_size_MHz": 2.15, "highest_NQR_line_MHz": 2.13}, "N3": {"Vzz_1e21_V_per_m2": 8.97, "asymmetry": 0.98, "isotope": "14N", "quadrupole_coupling_size_MHz": 4.44, "highest_NQR_line_MHz": 4.41}, "N4": {"Vzz_1e21_V_per_m2": -4.9, "asymmetry": 0.51, "isotope": "14N", "quadrupole_coupling_size_MHz": 2.42, "highest_NQR_line_MHz": 2.13}, "H1": {"Vzz_1e21_V_per_m2": 2.78, "asymmetry": 0.06, "isotope": "2H", "quadrupole_coupling_size_MHz": 0.192, "highest_NQR_line_MHz": 0.147}, "H2": {"Vzz_1e21_V_per_m2": 2.7, "asymmetry": 0.06, "isotope": "2H", "quadrupole_coupling_size_MHz": 0.186, "highest_NQR_line_MHz": 0.143}, "H3": {"Vzz_1e21_V_per_m2": 2.71, "asymmetry": 0.06, "isotope": "2H", "quadrupole_coupling_size_MHz": 0.187, "highest_NQR_line_MHz": 0.143}, "H4": {"Vzz_1e21_V_per_m2": 2.74, "asymmetry": 0.07, "isotope": "2H", "quadrupole_coupling_size_MHz": 0.19, "highest_NQR_line_MHz": 0.146}, "H5": {"Vzz_1e21_V_per_m2": 2.89, "asymmetry": 0.15, "isotope": "2H", "quadrupole_coupling_size_MHz": 0.199, "highest_NQR_line_MHz": 0.157}, "Cl1": {"Vzz_1e21_V_per_m2": -8.0, "asymmetry": 0.15, "Vzz_axis": "at 89° to its shortest bond (to Cd)", "isotope": "35Cl", "quadrupole_coupling_size_MHz": 15.8, "highest_NQR_line_MHz": 7.93}, "Cl2": {"Vzz_1e21_V_per_m2": -7.31, "asymmetry": 0.19, "Vzz_axis": "towards a neighbouring H", "isotope": "35Cl", "quadrupole_coupling_size_MHz": 14.4, "highest_NQR_line_MHz": 7.26}, "Cl3": {"Vzz_1e21_V_per_m2": -7.08, "asymmetry": 0.1, "Vzz_axis": "at 77° to the line to its nearest atom, an H", "isotope": "35Cl", "quadrupole_coupling_size_MHz": 14.0, "highest_NQR_line_MHz": 7.01}}}, "structure": {"cell": {"a": 11.683, "b": 12.344, "c": 6.648, "beta": 96.81}, "sites": [["Cd", "4e", 0.1751, 0.2456, 0.4495], ["C", "4e", 0.139, 0.6053, 0.8102], ["C", "4e", 0.1926, 0.6487, 0.9928], ["C", "4e", 0.2045, 0.5798, 0.6594], ["C", "4e", 0.365, 0.638, 0.8832], ["C", "4e", 0.4972, 0.6054, 0.6858], ["N", "4e", 0.3057, 0.6657, 0.0316], ["N", "4e", 0.3189, 0.5985, 0.6992], ["N", "4e", 0.4012, 0.5789, 0.5747], ["N", "4e", 0.4796, 0.6412, 0.8729], ["H", "4e", 0.047, 0.5915, 0.7886], ["H", "4e", 0.1407, 0.67, 0.1118], ["H", "4e", 0.1739, 0.5457, 0.5129], ["H", "4e", 0.4184, 0.098, 0.8635], ["H", "4e", 0.4586, 0.1635, 0.5112], ["Cl", "4e", 0.0303, 0.1609, 0.1631], ["Cl", "4e", 0.1879, 0.0873, 0.7091], ["Cl", "4e", 0.3372, 0.1665, 0.2425]], "relaxed_in": "r²SCAN+rVV10", "starting_structure": "a measured one from the Crystallography Open Database"}, "ground_state": {"method": "r²SCAN+rVV10", "program": "dft", "energy_above_hull_meV_per_atom": 219, "magnetic_order": "none"}, "notes_on_the_results": {"notes": ["By Löwdin's projections, Cl1's p orbital along the axis of Vzz holds 1.97 electrons, and the two across it 1.86 each on average; Cl2's p orbital along the axis of Vzz holds 1.96 electrons, and the two across it 1.86 each on average; Cl3's p orbital along the axis of Vzz holds 1.97 electrons, and the two across it 1.87 each on average. These counts move charge from anions to cations, so they compare only between sites with like neighbours, and to about 0.03 electron. In our tests an imbalance of under 0.2 electron followed the gradient poorly.", "Where the asymmetry is near 1, Vzz's sign and axis say little."]}, "run_times": {"this_property": ["r²SCAN+rVV10 single point with electric field gradients (72 atoms, 54 k-points): 40 s on 16 vCPUs (AMD EPYC).", "r²SCAN+rVV10 single point (72 atoms, 54 k-points): 43 s on 16 vCPUs (AMD EPYC).", "Together these used 22 vCPU-minutes."]}}